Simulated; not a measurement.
{"formula": "YTe2S", "space_group": "Cmcm", "property": "one free layer's structure and bands, and the energy to peel it off the crystal", "method": {"name": "r²SCAN+rVV10", "program": "dft", "known_error": "In our tests its exfoliation energies lay within the wide scatter of measurements for three crystals and 35% under the one measurement for a fourth, and of gapless layers only graphene has been compared, whose work function it put 0.3 eV too low."}, "notes": ["The layer's values leave out spin–orbit coupling.", "The shortest contact between the crystal's layers is Te–Te.", "The layer was relaxed with about 14 Å of vacuum between its images, keeping its symmetry, and wasn't tested for distortions or unstable vibrations. Its cell is converged to about 0.3% by its stress, with any steps made between relaxations in fixed cells.", "The space group and the ground state are the bulk crystal's, as are the sizes of the errors in the later notes, though their warnings about the method hold for the layer too."], "values": {"exfoliation_energy_meV_per_Å2": 25.3, "exfoliation_energy_meV_per_atom": 56, "layer_band_gap_eV": 0.0, "layer_states_at_fermi_level_per_eV_per_atom": 0.15, "layer_work_function_eV": 4.65, "layer_magnetic_order": "none", "layer_thickness_between_outermost_nuclei_Å": 8.44, "layer_strain_when_freed_percent": {"least": -0.3, "greatest": 0.4}, "layer_spacing_in_the_crystal_Å": 12.16, "shortest_contact_between_layers_Å": 4.26}, "structure": {"free_layer": {"layer_group_in_its_standard_setting": "pmmn", "cell": {"a": 4.13, "b": 4.264, "gamma": 90.0}, "columns": ["element", "x", "y", "height_Å"], "atoms": [["Y", 0.75, 0.75, -1.628], ["Y", 0.25, 0.25, 1.628], ["Te", 0.75, 0.25, -4.219], ["Te", 0.25, 0.75, -4.209], ["Te", 0.75, 0.25, 4.209], ["Te", 0.25, 0.75, 4.219], ["S", 0.25, 0.25, -1.065], ["S", 0.75, 0.75, 1.065]], "relaxed_in": "r²SCAN+rVV10"}, "bulk_crystal": {"cell": {"a": 4.143, "b": 24.318, "c": 4.246}, "sites": [["Y", "4c", 0, 0.183, 0.25], ["Te", "4c", 0, 0.5767, 0.25], ["Te", "4c", 0, 0.9234, 0.25], ["S", "4c", 0, 0.2938, 0.25]], "relaxed_in": "r²SCAN+rVV10", "starting_structure": "a calculated one from the Alexandria database"}}, "ground_state": {"method": "r²SCAN+rVV10", "program": "dft", "energy_above_hull_meV_per_atom": 85, "magnetic_order": "none"}, "run_times": {"this_property": ["r²SCAN+rVV10 single point, 7 runs (8 atoms): from 16 s (182 k-points, spin-polarised, cell with vacuum) to 34 s (1,092 k-points) on 16 vCPUs, summing to 2.8 min.", "r²SCAN+rVV10 single point, 2 runs (8 atoms, 182 k-points, cell with vacuum): 14 to 21 s each on 4 vCPUs (AMD EPYC).", "r²SCAN+rVV10 relaxation in a fixed cell, 5 runs (8 atoms, 182 k-points, cell with vacuum): from 10 s (2 steps) to 16 s (4 steps) on 16 vCPUs (AMD EPYC), summing to 64 s.", "r²SCAN+rVV10 single point with band energies (8 atoms, 182 k-points, bands at 134 k-points, cell with vacuum): 10 s on 16 vCPUs (AMD EPYC).", "Together these used 67 vCPU-minutes."]}}